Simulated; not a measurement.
{"step": "MoH2Cp2* → MoHCp2* + H*", "abbreviations": {"Cp": "cyclopentadienyl, C5H5"}, "face": "tetragonal MoSi₂(112)", "about": "Part of a network of reactions for the thermal atomic layer deposition of MoSi2 on itself. The slab was cut from the crystal at rev-vdW-DF2's lattice (a = 3.215, c = 7.867 Å), and is 8.3 Å thick, with its lowest 57% of atoms held and Si outermost. In rev-vdW-DF2 it had the lowest surface energy of 19 endings of 9 low-index faces that aren't polar, each in its smallest cell, at chemical potentials midway between those of the film's equilibria with its two neighbouring solids. In rev-vdW-DF2's tests of this slab with Cl, CO and an adatom, a finer k-mesh than the energies' moved an energy of adsorption by up to 0.02 eV (1.8%), a wider cell (where the site was the same) by 0.03 eV (2.3%), and more held layers by 0.09 eV (7.4%), where the percentages are of those energies' mean size. Its outer atoms shift off their symmetric places, in patterns that lie within 0.02 eV a cell of one another. The film is taken to be this form of the crystal, though it may grow in another, or be amorphous.", "method": "Plane-wave PAW DFT in our DFT code. rev-vdW-DF2 made the structures and vibrations, from starts that learned potentials proposed, and r²SCAN+rVV10, optB88-vdW and RPBE are single points on those structures. optB88-vdW is close kin to rev-vdW-DF2, so their agreement shows little, and RPBE has no dispersion, so it binds large fragments too weakly. A star marks what is adsorbed. Each fragment is alone in its cell on a clean face, where a film that grows is crowded and rough. Energies are electronic, with no zero-point energy unless they say so. The slab is Mo32Si80, with its lowest 64 atoms held, in a cell of 1.65 nm² by 27.5 Å, with a dipole correction. Its k-mesh is 2×2 shifted for structures and 2×2 shifted for energies, which are extrapolated from a Gaussian smearing of 0.2 eV. Each energy had a search for lower electronic states. rev-vdW-DF2's also tested for a magnet, and the other methods have spin only where it found one. Wavenumbers are with the slab held still, so by the reduced mass the stretch of a bond to one of its atoms is too low, by up to about half where that atom is much the lighter. Reactants and products are each at their lowest found, and apart, from runs that aren't among those timed here. For a metal complex that any cycle doses, a whole silane, H2, O2, O3 and N2O, that is only among the forms in which it lands from the gas. Free molecules and solids were relaxed in rev-vdW-DF2 too, in cells and meshes of their own, and each method has one cutoff for them and the slab. Atoms count as bonded within 1.22 times the sum of their covalent radii plus 0.1 Å, and hollows of different stacking aren't told apart.", "search": "The learned potential PET-MAD began 18 scans and 40 guesses with the bonds half made, and refined the lowest, which it also tried at 24 other places. Another learned potential climbed from 32 copies of the lowest tops. DFT tried 3 of the lowest paths, and a lower one may exist. Moves between sites and conformers are taken to be faster than the step. One calculator jumped between all these structures, which is the likely cause of any warning on its trajectory's energy.", "known_errors": ["Against 15 barriers of small molecules on Ru, Rh, Ir and NiAl, derived from measurements (three are those of functionals that match molecular beams, one of them RPBE), the mean absolute error was 0.41 eV (46% of the mean size) in rev-vdW-DF2, 0.50 (55%) in r²SCAN+rVV10, 0.35 (39%) in optB88-vdW and 0.16 (18%) in RPBE. On average rev-vdW-DF2 put the 7 from the gas 0.56 eV (77%) too low, the 5 splittings on the surface 0.29 eV (31%) too low and the 3 recombinations 0.28 eV (22%) too high. In rev-vdW-DF2, 29 differences between them of over 0.2 eV (0.87 on average) were 58% off, and 86% had the right sign. So rev-vdW-DF2 missed our pass mark (0.2 eV and 25%, with differences under 50% off and 85% right in sign). RPBE met it. Trends between faces are barely tested. No measured case had a halogen, a precursor or a large ligand, or was on Mo or a silicide.", "In all 26 whole reactions that were checked against tabulated enthalpies (of metal halides, carbonyls and RuO₄), all four methods put the way from the gaseous precursor to the film too far uphill, by a mean 1.6 to 1.9 eV a molecule (47% to 57% of the mean size). Their spread doesn't show this error, and how it's shared among the steps is unknown.", "A random 162 steps were searched again on PET-MAD alone, about three times as hard and from another seed. In rev-vdW-DF2 its top was over 0.1 eV lower (about 14% of a typical barrier) in 24, and that much higher in 11. Only 10 of the lower ones were converged saddles that lead to the products, and those were at most 0.5 eV lower.", "As a test of the program alone, VASP made r²SCAN+rVV10 single points on the same structures for 1099 steps of smaller fragments without spin. Its barriers differed from our DFT code's by a mean 0.004 eV (0.6% of their mean size), and by at most 0.03."], "outcome": "The top is a saddle that was converged on DFT's forces, with a negative curvature along its mode. DFT relaxations from its two sides gave the structures before and after it. Those could stop at 0.05 eV/Å, so either may be a shelf and no true minimum.", "top_above_the_reactants_eV": {"rev-vdW-DF2": 0.37, "r²SCAN+rVV10": 0.4, "optB88-vdW": 0.42, "RPBE": 0.55, "range": "0.18 eV, 41% of their mean size (0.05 eV without RPBE)"}, "top_above_the_free_molecule_eV": {"rev-vdW-DF2": -0.97, "r²SCAN+rVV10": -1.05, "optB88-vdW": -0.99, "RPBE": 0.45, "range": "1.50 eV, 173% of their mean size (0.08 eV without RPBE)", "signs": "differ, but only by RPBE's"}, "reaction_energy_eV": {"rev-vdW-DF2": -0.91, "r²SCAN+rVV10": -1.05, "optB88-vdW": -0.89, "RPBE": -0.46, "range": "0.59 eV, 71% of their mean size (0.16 eV without RPBE)", "signs": "agree"}, "rates": {"about": "By transition-state theory, at kT/h over the highest in free energy of the top and the two sides, with no tunnelling, diffusion or count of equivalent paths. Where two fragments meet, a constant is per site, and is to be multiplied by both coverages. The adsorbate's atoms vibrate harmonically on a rigid slab, with imaginary modes and those under 50 cm⁻¹ raised to that, which understates the entropy of what is loosely bound.", "°C": [200, 300, 400], "forward": {"rev-vdW-DF2_zero_point_change_to_the_top_eV": -0.08, "rev-vdW-DF2_prefactor_over_the_top_at_300_°C_per_s": "4.6e+12", "log10_rate_constant_per_s": {"rev-vdW-DF2": [9.5, 10.1, 10.6], "r²SCAN+rVV10": [9.2, 9.9, 10.3], "optB88-vdW": [9.0, 9.7, 10.2], "RPBE": [7.6, 8.5, 9.2], "range": [1.9, 1.6, 1.4], "range_without_RPBE": [0.5, 0.4, 0.4]}}, "backward": {"rev-vdW-DF2_zero_point_change_to_the_top_eV": 0.0, "rev-vdW-DF2_prefactor_over_the_top_at_300_°C_per_s": "1.9e+13", "log10_rate_constant_per_s": {"rev-vdW-DF2": [-0.4, 2.0, 3.7], "r²SCAN+rVV10": [-2.2, 0.5, 2.4], "optB88-vdW": [-0.6, 1.8, 3.5], "RPBE": [2.5, 4.4, 5.7], "range": [4.7, 3.9, 3.3], "range_without_RPBE": [1.8, 1.5, 1.3]}}, "from_the_gas": {"about": "Of an ideal gas that is trapped at every collision, and then either leaves or takes this step, on 15 sites a nm².", "collisions_per_site_and_s_at_10_Pa": [5300.0, 4900.0, 4500.0], "log10_chance_per_collision": {"rev-vdW-DF2": [0.0, 0.0, 0.0], "r²SCAN+rVV10": [0.0, 0.0, 0.0], "optB88-vdW": [0.0, 0.0, 0.0], "RPBE": [-9.5, -8.6, -7.9], "range": [9.5, 8.6, 7.9], "range_without_RPBE": [0.0, 0.0, 0.0]}}}, "in_rev-vdW-DF2": {"apart": {"MoH2Cp2*": "Mo to 1 Si; H to 1 Si", "MoHCp2*": "Mo to 2 Mo and 5 Si; C to 1 Si (×2); H to 1 Si", "H*": "H to 1 Si"}, "along_the_path": {"before": {"eV_against_the_top_on_the_structures_mesh": -0.36, "parting_Mo1–H22_Å": 1.7, "bonded": "Mo to 1 Si; H to 1 Si"}, "top": {"eV_against_the_top_on_the_structures_mesh": 0.0, "parting_Mo1–H22_Å": 2.12, "bonded": "Mo to 1 Si; H to 1 Si"}, "after": {"eV_against_the_top_on_the_structures_mesh": -0.39, "parting_Mo1–H22_Å": 3.07, "bonded": "Mo to 1 Si; H to 1 Mo and 1 Si"}}, "at_the_top": {"bonds_to_the_slab_Å": {"Mo1–Si(s)": [2.72], "H22–Si(s)": [1.78]}, "own_bonds_Å": {"Mo1–C2": 2.29, "Mo1–C4": 2.33, "C2–C4": 1.43, "Mo1–C6": 2.34, "C4–C6": 1.43, "Mo1–C8": 2.32, "C6–C8": 1.42, "Mo1–C10": 2.29, "C2–C10": 1.43, "C8–C10": 1.43, "Mo1–C12": 2.3, "Mo1–C14": 2.28, "C12–C14": 1.44, "Mo1–C16": 2.31, "C14–C16": 1.43, "Mo1–C18": 2.33, "C16–C18": 1.42, "Mo1–C20": 2.33, "C12–C20": 1.42, "C18–C20": 1.43, "Mo1–H22": 2.12, "Mo1–H23": 1.69}, "bader_charge_e": 0.08, "bader_charges_e": {"Mo1": 1.18, "C2": -0.13, "C4": -0.11, "C6": -0.13, "C8": -0.13, "C10": -0.13, "C12": -0.13, "C14": -0.13, "C16": -0.14, "C18": -0.14, "C20": -0.11}, "work_function_eV": {"clean": 4.59, "with_it": 3.38}, "largest_move_of_a_slab_atom_Å": 0.21, "wavenumbers_cm-1": "823i 43 45 53 91 96 99 107 150 188 305 332 342 346 396 401 563 577 588 590 596 737 761 788 795 802 807 819 823 827 828 843 844 883 898 901 918 941 985 988 999 1006 1038 1045 1048 1052 1109 1111 1236 1239 1342 1355 1360 1364 1400 1401 1412 1413 1877 3119 3120 3128 3130 3135 3136 3146 3149 3158 3164", "structure_Å": "Mo1 0.00 0.00 2.85; C2 -0.73 1.65 4.26; H3 -0.11 2.06 5.05; C4 -0.86 2.16 2.94; H5 -0.33 3.01 2.52; C6 -1.81 1.35 2.25; H7 -2.12 1.46 1.21; C8 -2.28 0.34 3.12; H9 -3.01 -0.43 2.87; C10 -1.62 0.53 4.38; H11 -1.78 -0.05 5.28; C12 1.50 -0.91 4.34; H13 1.90 -0.34 5.17; C14 0.31 -1.70 4.34; H15 -0.35 -1.85 5.20; C16 0.15 -2.30 3.05; H17 -0.65 -2.97 2.73; C18 1.25 -1.88 2.26; H19 1.43 -2.19 1.24; C20 2.08 -1.03 3.05; H21 3.00 -0.55 2.71; H22 -0.76 -0.66 0.98; H23 1.22 1.10 2.43; Si(s) 0.47 0.37 0.20"}}, "notes": ["Whatever has over nine atoms other than H is in a wider cell than the rest. Each energy is taken against its own cell's clean slab."], "run_times": ["a search for a fragment's poses with the learned potential PET-MAD (135 atoms): 1,533 s on 16 vCPUs (AMD EPYC).", "a search for a step's saddles with the learned potential PET-MAD (135 atoms): 3,269 s on 16 vCPUs (Intel Xeon).", "rev-vdW-DF2 search for a saddle and its ends in our DFT code, with the learned potential PET-MAD choosing the steps, 2 runs (135 atoms): 4,475 to 5,887 s each on 16 vCPUs (AMD EPYC, Intel Xeon).", "rev-vdW-DF2 relaxation of a slab in our DFT code (112 atoms): 64 s on 16 vCPUs (AMD EPYC).", "rev-vdW-DF2 single point on a slab in our DFT code, with a search for lower electronic states, 3 runs (112 to 135 atoms): 41 to 309 s each on 16 vCPUs (AMD EPYC).", "r²SCAN+rVV10 single point on a slab in our DFT code, with a search for lower electronic states, 2 runs (112 to 135 atoms): 109 to 120 s each on 16 vCPUs (AMD EPYC).", "optB88-vdW single point on a slab in our DFT code, with a search for lower electronic states, 2 runs (112 to 135 atoms): 40 to 181 s each on 16 vCPUs (AMD EPYC, Intel Xeon).", "RPBE single point on a slab in our DFT code, with a search for lower electronic states, 2 runs (112 to 135 atoms): 33 to 36 s each on 16 vCPUs (AMD EPYC).", "searches for saddles and their ends with a learned potential, and not DFT (135 atoms): 11 s on one shared H100.", "rev-vdW-DF2 force constants of an adsorbate by finite differences in our DFT code, 4 runs (135 atoms): 633 to 1,764 s each on 16 vCPUs (AMD EPYC, Intel Xeon)."]}